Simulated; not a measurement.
{"formula": "CaAu12", "space_group": "I4/mmm", "property": "Mössbauer parameters", "of": {"nucleus": "197Au"}, "method": {"name": "r²SCAN", "program": "dft", "known_error": "Those of linear gold(I) were 11 to 38% too small, and those of square-planar gold(III) up to 1.9 mm/s off, most of all where the measured one is near zero."}, "notes": ["Spin–orbit coupling is left out, which can move the gradients at and beside Au. In our tests it moved some heavy elements' by next to nothing, and Bi's in Bi₂Se₃ by over half.", "Where the asymmetry is near 1, the signs and Vzz's axis say little."], "structure": {"cell": {"a": 9.345, "c": 5.716}, "sites": [["Ca", "2a", 0, 0, 0], ["Au", "8f", 0.25, 0.25, 0.25], ["Au", "8i", 0.3449, 0, 0], ["Au", "8j", 0.2837, 0.5, 0]], "relaxed_in": "r²SCAN", "starting_structure": "a calculated one from the Alexandria database"}, "values": {"sites": {"Au1": {"isomer_shift_mm_per_s": null, "quadrupole_splitting_mm_per_s": -1.97, "Vzz_1e21_V_per_m2": -16.5, "asymmetry": 0.9, "Vzz_axis": "at 40° to its shortest bond (to Au)"}, "Au2": {"isomer_shift_mm_per_s": null, "quadrupole_splitting_mm_per_s": -1.58, "Vzz_1e21_V_per_m2": -13.7, "asymmetry": 0.76, "Vzz_axis": "at right angles to c"}, "Au3": {"isomer_shift_mm_per_s": null, "quadrupole_splitting_mm_per_s": -2.41, "Vzz_1e21_V_per_m2": -22.7, "asymmetry": 0.01, "Vzz_axis": "at right angles to c"}}}, "ground_state": {"method": "r²SCAN", "program": "dft", "energy_above_hull_meV_per_atom": 30, "magnetic_order": "none"}, "notes_on_the_results": {"notes": ["The parameters are for atoms at rest. Velocities are for the γ ray of 77.3 keV. The splitting has the sign of eQVzz, for the ground level's tabulated quadrupole moment Q of +547 mb (Stone, IAEA, INDC(NDS)-0833, 2021). A site's number counts its element's sites in the structure's order.", "At Au1 the isomer shift comes out as +0.11 mm/s.", "At Au2 the isomer shift comes out as +0.29 mm/s.", "At Au3 the isomer shift comes out as +0.52 mm/s.", "By Löwdin's projections in the DFT code, Au1's d orbitals hold 9.74 electrons, and dxy + dx²−y² − (dxz + dyz)/2 − dz² is +0.03, with z along the axis of Vzz; Au2's d orbitals hold 9.81 electrons, and dxy + dx²−y² − (dxz + dyz)/2 − dz² is +0.02, with z along the axis of Vzz; Au3's d orbitals hold 9.76 electrons, and dxy + dx²−y² − (dxz + dyz)/2 − dz² is +0.04, with z along the axis of Vzz. These counts move charge from anions to cations, so they compare only between sites with like neighbours, and to about 0.03 electron. A positive imbalance makes Vzz more positive, but uneven p orbitals, which aren't counted, often outweigh it.", "The isomer shift is against a source in Pt, from the density at the nucleus by a straight line that is fitted to the measured shifts of 12 sites. It misses those by nearly a fifth of their range, so the shift isn't given as a value."]}, "run_times": {"this_property": ["r²SCAN single point with electric field gradients (13 atoms, 768 k-points): 2.2 min on 4 vCPUs (Intel Xeon).", "r²SCAN single point with electric field gradients on a coarser k-mesh as a check (13 atoms, 360 k-points): 23 s on 4 vCPUs (Intel Xeon).", "r²SCAN single point (13 atoms, 360 k-points): 57 s on 4 vCPUs (Intel Xeon).", "Together these used 14 vCPU-minutes."]}}